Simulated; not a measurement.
{"formula": "AgCuSn2S4", "space_group": "Fmm2", "property": "optical response and colour of a metal", "method": {"name": "r²SCAN", "program": "dft", "known_error": "In our tests on 21 metals, its reflectance near 633 nm missed the measured one by 4 percentage points in the median, but by 19 to 28 in copper, TiN and AuAl₂, and in an earlier test by 38 in VN."}, "notes": ["The spectrum is that of independent particles, without local fields or spin–orbit coupling. The free electrons' damping isn't calculated, but taken as 0.1 eV. The transitions between bands are smeared by 0.1 eV, and their lifetimes, which would smooth peaks and dips, are left out.", "The lowest plasmon is taken as the first energy at which ε₁ rises through zero with an ε₂ under 2, or under 5 if that zero is sharp. The strongest peak of energy loss can lie far higher. Over 8 eV ε₁ often grazes zero, so the plasmon can be many eV wide, and another zero could have counted. Its energy hasn't been tested against measurement."], "caution": "Some of these results are doubtful; see the notes after them.", "structure": {"cell": {"a": 7.88, "b": 9.483, "c": 9.771}, "sites": [["Ag", "4a", 0, 0, 0], ["Cu", "4a", 0, 0, 0.5015], ["Sn", "8b", 0.25, 0.25, 0.2376], ["S", "8c", 0, 0.2283, 0.4042], ["S", "8d", 0.2316, 0, 0.6457]], "relaxed_in": "r²SCAN", "starting_structure": "a calculated one from the Alexandria database"}, "values": {"unscreened_plasma_energy_of_free_electrons_eV": 2.88, "least_unscreened_plasma_energy_over_polarisations_eV": 0.94, "polarisation_of_plasmon_and_onset": "along b", "lowest_plasmon_eV": 16.37, "interband_onset_eV": null, "reflectance_percent": {"450 nm": 24, "550 nm": 31, "633 nm": 35, "650 nm": 36}, "permittivity_at_633_nm": {"ε1": 4.3, "ε2": 3.2}, "dip_in_reflectance": {"wavelength_nm": 430, "reflectance_percent": 23}, "interband_ε2": {"0.5 eV": 10, "0.75 eV": 3.2, "1 eV": 3.7, "1.25 eV": 5.2, "1.5 eV": 4.3, "2 eV": 3.1, "3 eV": 3.4, "5 eV": 8.7}, "colour_CIELAB": {"L*": 63, "a*": 0, "b*": 9, "C*": 9}, "sunlight_absorbed_by_an_opaque_piece_percent": 64, "daylight_through_a_10_nm_film_percent": 59, "width_of_hyperbolic_range_eV": 0.89, "absorption_of_a_small_sphere_in_water_um2_per_um3": {"400 to 700 nm": 15, "700 to 1350 nm": 4.2}, "mean_interband_ε2_from_800_to_2500_nm": 4.5}, "ground_state": {"method": "r²SCAN", "program": "dft", "energy_above_hull_meV_per_atom": 104, "magnetic_order": "none"}, "notes_on_the_results": {"notes": ["A reflectance is a flat surface's at normal incidence, and the colour is that of its mirror reflection in daylight. They and ε are means over polarisations. The film is free-standing, and the sunlight is AM1.5G. The sphere is far smaller than the wavelength, and a value for a range is a mean over photon energy. The dip is the lowest clear local minimum from 390 to 750 nm, and its place is only rough.", "The crystal is so anisotropic that the film is calculated from the whole tensor of ε, and not from its mean. The film's value is the daylight that passes through flat grains which are much wider than the wavelength, averaged over all their orientations, for unpolarised light that falls face on. A single crystal 10 nm thick would pass 54 to 67%, depending on its orientation. A film whose grains are far smaller than its thickness would pass 60%, by Bruggeman's effective medium. We haven't tested either model of the grains against a measured film, and grains of a size between them can give a value outside both.", "The free electrons' plasma energy is 2.88 eV (0.9 along a, 4.8 along b and 1.1 along c). The plasmon is given for light polarised along b, where the crystal conducts best. That polarisation's ε₁ first rises through zero at 2.63 eV, but with an ε₂ of 3.7 that is too damped to count as a plasmon. With such a loss a zero counts only if its width is under a fifth of its energy, and this one's width is 1.01 eV. The lowest zero that is sharp, or has little loss, is the plasmon at 16.37 eV.", "Up to 8 eV, the mean ε₂ of the transitions between bands has local peaks of 5.3 at 1.3 eV and 9.1 at 5.1 eV. For light polarised along b, the ε₂ of the transitions between bands is already over 1 at 0.3 eV, the lowest energy that is looked at, so no onset is given. A clear window, in which it stays under 1 just above the plasmon, is looked for only where the plasmon lies under 5 eV.", "At 633 nm, by axis, ε is 9.0 + 1.5i along a, −4.1 + 5.4i along b and 7.9 + 2.7i along c. Depending on the polarisation, it reflects 25% along a, 54% along b and 24% along c, a contrast of 30 points.", "Between 0.5 and 5 eV, a small sphere of it in water absorbs with its most prominent peak at 2.48 eV, where its cross-section for each volume is 19 μm² per μm³ and ε is −1.2 + 4.2i for the polarisation that absorbs most. By 5 eV that cross-section has risen further, to 30. The sphere's plasmon needs ε₁ near −3.5 and a small ε₂.", "From 0.36 eV to 1.25 eV the crystal is hyperbolic: ε₁ is negative for one polarisation and positive for another, and in both larger in size than ε₂. The loss matters least at 0.68 eV, where ε is 7.4 + 1.2i along a, −69 + 16i along b and 5.8 + 0.89i along c. Its lower end is set by the positive ε₁, and just beyond it ε is 2.0 + 2.5i along a. Its upper end is set by the negative ε₁, and just beyond it ε is −13 + 13i along b. The next widest such range is from 1.36 to 1.82 eV.", "Its free electrons move almost only along one direction. Such a metal often opens a gap by a Peierls distortion, which needs a larger cell or less symmetry than the relaxation allows."]}, "run_times": {"this_property": ["r²SCAN single point with independent-particle optics (8 atoms, 7×7×7 k-mesh, 98 bands, k·p interpolation between the k-points): 1.8 min on 4 vCPUs (AMD EPYC)."]}}